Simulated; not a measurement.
{"fragment": "Ru(CH2CHCHCH2)(PhEt)", "formula": "RuC12H16", "covered_by": "H*, 16 in the cell, or 10.1 a nm²", "abbreviations": {"PhEt": "ethylbenzene, C8H10"}, "face": "Ru(0001)", "about": "Part of a network of reactions for the thermal atomic layer deposition of Ru on itself. The slab was cut from the crystal at rev-vdW-DF2's lattice (a = 2.711, c = 4.276 Å), and is 6.4 Å thick, with its lowest 50% of atoms held. In rev-vdW-DF2's tests of this slab with Cl, CO and an adatom, a finer k-mesh than the energies' moved an energy of adsorption by up to 0.01 eV (0.5%), a wider cell (where the site was the same) by 0.01 eV (0.6%), and more held layers by 0.07 eV (3.3%), where the percentages are of those energies' mean size.", "method": "Plane-wave PAW DFT in our DFT code. rev-vdW-DF2 made the structures and vibrations, from starts that learned potentials proposed, and r²SCAN+rVV10, optB88-vdW and RPBE are single points on those structures. optB88-vdW is close kin to rev-vdW-DF2, so their agreement shows little. RPBE has no dispersion, so it binds large fragments too weakly, to the slab and to each other. A star marks what is adsorbed. Energies are electronic, with no zero-point energy unless they say so. PET-MAD ran with D3 dispersion. The slab is Ru100, with its lowest 50 atoms held, in a cell of 1.59 nm² by 27.5 Å, with a dipole correction. Its k-mesh is 2×2 shifted for structures and 3×3 shifted for energies, which are extrapolated from a Gaussian smearing of 0.2 eV. Each energy had a search for lower electronic states. rev-vdW-DF2's also tested for a magnet, and the other methods have spin only where it found one. In a bond or a structure the slab's atoms are marked (s) and the layer's (l), and z is from the slab's highest atom under the layer alone. Atoms count as bonded within 1.22 times the sum of their covalent radii plus 0.1 Å, and hollows of different stacking aren't told apart. Wavenumbers are with the slab held still, so by the reduced mass the stretch of a bond to one of its atoms is too low, by up to about half where that atom is much the lighter. The layer is held still too, so the stretch of a heavy atom's bond to one of its light atoms can be several times too low. The layer's copies are spectators, and whatever the equation names is added to them. Every structure has that same count, which stay whole on the slab but are arranged anew, and its energy is taken against the layer alone, as its own search arranged it, which needn't be the lowest way. What is added can squeeze the spectators into the rest of a small cell, which can cost more than on a wide face at this coverage. Only a metal atom that is added, bare or in a complex, may bond to spectators, and not if one of its ligands is their like. Any other bond to one counts as another species, and so as another step. Whether such a layer would form, or last at a process's temperature, isn't tested here.", "the_layer_alone_in_rev-vdW-DF2": {"copies_by_their_bonds": {"H to 3 Ru": 16}}, "known_errors": ["Against 9 binding energies of H, O and small molecules on Ru, Rh and Ir, derived from measurements, the mean absolute error was 0.33 eV (29% of the mean size) in rev-vdW-DF2, 0.49 (43%) in r²SCAN+rVV10, 0.33 (29%) in optB88-vdW and 0.29 (25%) in RPBE. In rev-vdW-DF2, all of them were too strong. RPBE's error is mostly that of NH₃ and two alkanes, which it binds too weakly or not at all. In rev-vdW-DF2, 7 differences between them of over 0.2 eV (0.61 on average) were 25% off, and 100% had the right sign. So rev-vdW-DF2 missed our pass mark (0.2 eV and 25%, with differences under 50% off and 85% right in sign). Trends between faces are barely tested. No measured case had a halogen, a precursor or a large ligand, or was on Mo or a compound.", "In all 26 whole reactions that were checked against tabulated enthalpies (of metal halides, carbonyls and RuO₄), all four methods put the way from the gaseous precursor to the film too far uphill, by a mean 1.6 to 1.9 eV a molecule (47% to 57% of the mean size). Their spread doesn't show this error, and how it's shared among the steps is unknown.", "That check is of clean faces. Among spectators only two values were checked, water's binding among O on Ru and CO's barrier to burning among O on Rh (with 0.44 of a layer, against the measured 0.5), and the mean absolute error was 0.18 eV (20% of the mean size) in rev-vdW-DF2, 0.33 (37%) in r²SCAN+rVV10, 0.18 (21%) in optB88-vdW and 0.27 (30%) in RPBE. These are too few for a pass.", "A lower arrangement may exist. A fragment that is no step's reactant has seldom had such a start.", "Of 161 random states and tops on covered faces, a search twice as long from another seed found one lower by over 0.1 eV for 29 (18%), by 1.12 eV at most, and only a higher one for 25. It found one for 1 of the 2 that had none.", "In 14 random cases with no spin in the narrower cells, VASP's r²SCAN+rVV10 gave the saddles' heights over their two ends within 0.008 eV of this program's on average (1.0% of their mean size), and 0.04 eV at worst."], "search": "The learned potential PET-MAD relaxed 56 starts, and then 32 changes to the lowest. The starts brought the free molecule down onto the layer or into a hole in it, or took its poses from the clean face, so a lower form may lie behind a barrier. One more had DFT's state on the clean face, held while the spectators settled. Some were set aside, as it broke up (2 starts). Another learned potential relaxed the lowest again. DFT relaxed 8 of the proposed structures. The given state is from one that was taken from the path of a step.", "reaction": "Ru(CH2CHCHCH2)(PhEt)(g) → Ru(CH2CHCHCH2)(PhEt)*", "its_energy_eV": {"covered": {"rev-vdW-DF2": -2.84, "r²SCAN+rVV10": -3.29, "optB88-vdW": -2.75, "RPBE": 0.02, "range": "3.31 eV, 149% of their mean size (0.54 eV without RPBE)", "signs": "too near zero to tell"}, "clean": {"rev-vdW-DF2": -3.52, "r²SCAN+rVV10": -4.01, "optB88-vdW": -3.41, "RPBE": -0.74}}, "rise_from_the_clean_face_eV": {"rev-vdW-DF2": 0.69, "r²SCAN+rVV10": 0.72, "optB88-vdW": 0.66, "RPBE": 0.76, "range": "0.10 eV, 14% of their mean size (0.06 eV without RPBE)", "signs": "agree"}, "entrance": "PET-MAD pressed the molecule through the layer onto the slab and lifted it off in several ways, and DFT relaxed only the highest point of the lowest one or two, with the height of its centre held and springs that keep its bonds from stretching far, which can raise it. A point whose layer then moved by over 0.8 Å is passed over, so the easiest way in may be lower. It lay 2.6 Å from the slab, and at -0.75 eV against the free molecule in rev-vdW-DF2. So no clear barrier over the gas was seen, but the potential may hide one further in.", "in_rev-vdW-DF2": {"bonded": "Ru to 3 Ru; C to 1 Ru (×6)", "bonded_on_the_clean_face": "Ru to 3 Ru; C to 1 Ru (×6)", "bonds_to_the_slab_Å": {"Ru1–Ru(s)": [2.57, 2.64, 2.72], "C19–Ru(s)": [2.33], "C20–Ru(s)": [2.24], "C22–Ru(s)": [2.35], "C24–Ru(s)": [2.19], "C26–Ru(s)": [2.17], "C28–Ru(s)": [2.22]}, "own_bonds_Å": {"Ru1–C2": 2.21, "Ru1–C5": 2.19, "C2–C5": 1.42, "Ru1–C7": 2.18, "C5–C7": 1.42, "Ru1–C9": 2.17, "C7–C9": 1.43, "C12–C16": 1.54, "C16–C19": 1.51, "C19–C20": 1.46, "C20–C22": 1.45, "C22–C24": 1.43, "Ru1–C26": 2.44, "C24–C26": 1.48, "Ru1–H27": 1.82, "C26–H27": 1.18, "C19–C28": 1.43, "C26–C28": 1.47}, "bader_charge_e": -0.28, "bader_charges_e": {"Ru1": 0.4, "C2": -0.13, "C5": -0.09, "C7": -0.1, "C9": -0.11, "C12": 0.03, "C16": 0.05, "C19": -0.08, "C20": -0.1, "C22": -0.1, "C24": -0.11, "C26": -0.16, "C28": -0.12}, "work_function_eV": {"the_layer_alone": 5.28, "with_it": 4.16}, "wavenumbers_cm-1": "50 66 76 79 83 111 126 137 140 152 165 195 213 292 315 339 344 369 372 409 430 463 471 479 521 564 629 637 713 744 747 774 785 817 834 844 847 862 900 904 923 930 936 939 948 985 1022 1035 1040 1043 1111 1136 1158 1190 1214 1220 1270 1284 1307 1350 1352 1358 1361 1389 1410 1424 1442 1446 1448 1450 1456 2145 2899 2937 2944 3005 3006 3010 3015 3016 3033 3036 3049 3053 3075 3092 3115", "to_the_nearest_spectators_Å": ["H18–H(l) 2.22", "H3–H(l) 2.23", "H10–H(l) 2.27"], "structure_Å": "Ru1 0.00 0.00 2.15; C2 -0.57 -1.95 3.03; H3 -1.52 -2.41 2.78; H4 0.29 -2.63 2.93; C5 -0.56 -0.95 4.04; H6 -1.48 -0.64 4.55; C7 0.64 -0.21 4.22; H8 0.63 0.66 4.88; C9 1.74 -0.48 3.35; H10 2.03 -1.52 3.15; H11 2.57 0.22 3.34; C12 2.49 5.13 4.42; H13 1.62 5.73 4.73; H14 2.34 4.11 4.79; H15 3.38 5.54 4.92; C16 2.68 5.15 2.90; H17 3.58 4.56 2.63; H18 2.87 6.18 2.56; C19 1.46 4.57 2.20; C20 0.25 5.39 2.15; H21 0.29 6.33 2.71; C22 -1.02 4.70 2.13; H23 -1.90 5.27 2.44; C24 -1.12 3.28 2.08; H25 -2.04 2.82 2.44; C26 0.09 2.43 2.00; H27 0.02 1.66 2.89; C28 1.37 3.15 2.09; H29 2.24 2.57 2.44; Ru(s) -1.22 -0.86 -0.02; Ru(s) 1.42 -0.85 -0.01; Ru(s) 0.10 1.49 0.05; Ru(s) 1.53 3.84 -0.01; Ru(s) 0.12 6.11 0.03; Ru(s) -1.30 3.83 -0.04; H(l) 2.81 7.76 1.00; H(l) -2.61 -1.63 1.00; H(l) 2.80 -1.64 1.01"}, "doubts": ["Some of these results are doubtful; see the notes after them."], "notes_on_the_results": {"doubts": ["Ru(CH2CHCHCH2)(PhEt)* has a ring that lies on the surface, and holds its Ru by only one carbon, so it's well on the way to splitting.", "Ru(CH2CHCHCH2)(PhEt)* on the clean face is 0.16 eV higher in rev-vdW-DF2 in the lowest pose found with no bond past the usual limit."]}, "run_times": ["a search for a fragment's layers with the learned potential PET-MAD (138 atoms): 2,236 s on 16 vCPUs (AMD EPYC).", "anneals by molecular dynamics, and relaxations with a learned potential, and not DFT (116 atoms): 110 s on one shared H100.", "relaxations with a learned potential, and not DFT, 2 runs (116 to 145 atoms): 1 to 2 s each on one shared H100.", "rev-vdW-DF2 relaxation of a slab in our DFT code, 13 runs (116 to 145 atoms): 65 to 1,548 s each on 16 vCPUs (AMD EPYC, Intel Xeon).", "rev-vdW-DF2 single point on a slab in our DFT code, with a search for lower electronic states, 5 runs (116 to 145 atoms): 39 to 2,912 s each on 16 vCPUs (AMD EPYC, Intel Xeon).", "a search for a fragment's poses with the learned potential PET-MAD (129 atoms): 1,349 s on 16 vCPUs (AMD EPYC).", "a search for a fragment's poses among spectators with the learned potential PET-MAD (145 atoms): 1,815 s on 16 vCPUs (Intel Xeon).", "a search for spectators' places around a held fragment with the learned potential PET-MAD (145 atoms): 107 s on 16 vCPUs (AMD EPYC).", "r²SCAN+rVV10 single point on a slab in our DFT code, with a search for lower electronic states, 3 runs (116 to 145 atoms): 326 to 1,548 s each on 16 vCPUs (AMD EPYC, Intel Xeon).", "optB88-vdW single point on a slab in our DFT code, with a search for lower electronic states, 3 runs (116 to 145 atoms): 128 to 339 s each on 16 vCPUs (AMD EPYC, Intel Xeon).", "RPBE single point on a slab in our DFT code, with a search for lower electronic states, 3 runs (116 to 145 atoms): 71 to 219 s each on 16 vCPUs (AMD EPYC, Intel Xeon).", "rev-vdW-DF2 force constants of an adsorbate by finite differences in our DFT code, 5 runs (145 atoms): 1,424 to 4,321 s each on 16 vCPUs (AMD EPYC, Intel Xeon).", "rev-vdW-DF2 relaxation with a molecule's height held in our DFT code, with the learned potential PET-MAD choosing the steps, 2 runs (145 atoms): 1,086 to 2,200 s each on 16 vCPUs (Intel Xeon)."]}